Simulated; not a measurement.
{"formula": "Li4YPu3S8", "space_group": "R-3m", "property": "electric field gradients and quadrupole couplings", "method": {"name": "r²SCAN", "program": "dft", "known_error": "In our tests on 74 crystals, none a known magnet or with a U, 83 quadrupole couplings lay typically 10% from the measured ones, but small ones can be far off, and in four salts with nearly degenerate d orbitals Fe's Mössbauer splittings were mostly 1.6 to 3 times too large."}, "notes": ["The gradients are for atoms at rest. Vzz is the tensor's principal value of largest size. A coupling is the size of eQVzz/h, for the isotope's tabulated quadrupole moment Q (Stone, IAEA, INDC(NDS)-0833, 2021). A site's number counts its element's sites in the structure's order.", "Spin–orbit coupling is left out, which can move the gradients at and beside Pu. In our tests it moved some heavy elements' by next to nothing, and Bi's in Bi₂Se₃ by over half.", "The gradients are those of the magnetic state, whose order, uneven filling of the orbitals or slight distortion can give a site a gradient or an asymmetry that the structure's symmetry forbids. Where it makes a site's atoms differ, the largest is given. An NQR line leaves out the hyperfine field of that order, which would split it.", "The remaining notes are on the crystal's structure and ground state.", "A partly filled 5f shell has several states in r²SCAN, and a calculation can end in one that is up to 0.1 eV per atom above the lowest, with another gap and another ranking of the magnetic orders.", "r²SCAN puts the filled 5f levels of plutonium too high and the empty ones too low, so the real gap may be much wider than r²SCAN's.", "With spin–orbit coupling a gap in r²SCAN is usually too narrow, so it needn't be nearer the real one than the gap without.", "r²SCAN can choose the wrong magnetic order, or give one to a crystal that really has none."], "caution": "The crystal's structure or ground state is in some doubt; see the notes after the results.", "values": {"sites": {"Li1": {"Vzz_1e21_V_per_m2": 0.032, "asymmetry": 0.0, "Vzz_axis": "along c", "isotope": "7Li", "quadrupole_coupling_size_MHz": 0.031, "highest_NQR_line_MHz": 0.015}, "Li2": {"Vzz_1e21_V_per_m2": 0.025, "asymmetry": 0.16, "Vzz_axis": "along c", "isotope": "7Li", "quadrupole_coupling_size_MHz": 0.024, "highest_NQR_line_MHz": 0.012}, "Y": {"Vzz_1e21_V_per_m2": 1.13, "asymmetry": 0.0}, "Pu": {"Vzz_1e21_V_per_m2": null}, "S1": {"Vzz_1e21_V_per_m2": -0.091, "asymmetry": 0.0, "isotope": "33S", "quadrupole_coupling_size_MHz": 0.153, "highest_NQR_line_MHz": 0.076}, "S2": {"Vzz_1e21_V_per_m2": 0.58, "asymmetry": 0.29, "isotope": "33S", "quadrupole_coupling_size_MHz": 0.968, "highest_NQR_line_MHz": 0.491}}}, "structure": {"cell": {"a": 7.979, "c": 18.493}, "sites": [["Li", "3a", 0, 0, 0], ["Li", "9e", 0.5, 0, 0], ["Y", "3b", 0, 0, 0.5], ["Pu", "9d", 0.5, 0, 0.5], ["S", "6c", 0, 0, 0.2511], ["S", "18h", 0.1644, 0.8356, 0.5837]], "relaxed_in": "r²SCAN", "starting_structure": "a calculated one from the Alexandria database"}, "ground_state": {"method": "r²SCAN", "program": "dft", "energy_above_hull_meV_per_atom": 7, "magnetic_order": "ferromagnetic"}, "notes_on_the_results": {"notes": ["In 10²¹ V/m², Vzz comes out as −9.42 (asymmetry 0.43) at Pu. That isn't given as a value, since the f shell may be partly filled, and this calculation can't be relied on for which of its orbitals are filled.", "The remaining notes are on the crystal's structure and ground state.", "The ground state's moments on plutonium are the spins alone, without the orbital moments that spin–orbit coupling brings. The real moments on plutonium, and their order, may be quite different, or they may vanish."]}, "run_times": {"this_property": ["r²SCAN single point with electric field gradients (16 atoms, 128 k-points, spin-polarised): 25 s on 16 vCPUs (Intel Xeon)."]}}